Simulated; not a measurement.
{"what": "Modifying a surface, as before an etch: added Br, on bare Nb(110)", "coverage": "4 Br atoms in the cell, which is 4.3 per nm², or 1/3 for each (1×1) cell of the unreconstructed face", "series": "The coverage changes, through 1, 3, 4, 6, 9 and 12 in the cell.", "method": "Plane-wave PAW DFT in our DFT code, with a smooth cutoff centred on 570 eV, a shifted 3×4 mesh, a dipole correction, and Gaussian smearing of 0.2 eV, extrapolated to zero. Slabs and gases were relaxed in r²SCAN+rVV10. RPBE and rev-vdW-DF2 are single points on the r²SCAN+rVV10 structures and lattice, and of those only rev-vdW-DF2 has dispersion. The cell keeps the untreated lattice, so a modified layer can be strained. Energies have no zero-point, thermal or spin–orbit terms, and none is a barrier. Each slab's energy had a search for lower electronic states, spin-polarised ones included. Each gas is the lowest of a few shapes, in each functional's own lowest spin, which needn't be the measured ground state.", "starting_surface": "Nb₆₀, over 92.1 Å². The slab was cut from the bulk crystal, with 5 atomic layers. The lowest 2 are held at the bulk's places.", "search": "Basin hopping with short anneals, on the learned potentials PET-MAD-XS and PET-MAD-S (1.6), which have no spin, tried 8,711 structures, with the added atoms on the surface, in its bonds and beneath it. The lowest structures with other added elements were also tried here, first on a learned potential. The surface's own atoms could move, but none was added or lost. A structure didn't count if a molecule had come off, if two like added atoms had bonded, if one lay among the held atoms, or if it stood over 6 Å above the starting top. DFT calculated 16 of them and relaxed 12, with PET-MAD-S choosing the optimiser's steps. DFT ranked them without spin, apart from the few that had a search for lower states. The lowest in this cell needn't be the real surface's form, nor one that it can reach.", "known_errors": "This kind's check against measurements passed for structures, and missed for energies and levels. In r²SCAN+rVV10, 25 bond lengths of adatoms on metals, Si and Ge were off by a mean 1.3% (0.03 Å), and the commonest site was right in all 30 layers, though for I on Ni(100) the lowest structure was a rebuilt one, and not the measured overlayer. It overbound H, O, Cl and I on metals by a mean 12% of the bond to the free atom (0.41 eV in 14 cases, against a mark of 8%), and by 28% in the four with a halogen. On those 14, rev-vdW-DF2 erred by 12% and RPBE by 5%. They take the lowest calculated coverage, which can be below the measured one. In r²SCAN+rVV10, eight changes of a work function, ionisation energy or electron affinity were off by a mean 38% (0.51 eV, against a mark of 25%), and 11 of 12 measured signs were right. The largest error was 87% (2.6 eV), for O on diamond, where the search found a rebuilt layer that the real surface needn't have. Against nine measured enthalpies of reactions among main-group gases, the bare electronic energies were off by a mean 2% (0.16 eV) in r²SCAN+rVV10, 8% in RPBE, 5% in rev-vdW-DF2 and 2% in HSE06. Against four of tungsten's fluorides, which also lack spin–orbit coupling, r²SCAN+rVV10 overbound by a mean 7% (0.9 eV). Removal energies haven't been checked against measurements, and aren't etch rates. They can jump by several eV between coverages, with how well the hole heals. Of about 1,600 whose remaining atoms another calculation also reached, a fifth were over 10% lower with the rest in its lowest known form. RPBE's removal energies can be far below the others'. In one test each on Si, TiN and HfO₂, relaxing the slabs in RPBE at its own volume raised them by 1, 5 and 19% (up to 0.65 eV), which closed under a fifth of that difference. A second search, twice as hard and from another seed, ended over 0.05 eV a cell above or below the first in 3 of 78 plain overlayers, and in 33 of 76 rebuilt layers. Those 33 differed by a median 3% of the mean reaction energy (0.04 eV), and four by over 10%. On the same structures and one k-point, VASP differed from our DFT code by a mean 0.7% in both 173 reaction energies (0.01 eV) and 100 removal energies (0.03 eV).", "lowest_structure_in_r²SCAN+rVV10": "The added atoms lie on the surface, and break none of its back bonds.", "reaction_energies_eV (negative is downhill)": [{"reaction": "1/2 Br₂(g) → Br(surface)", "mean_from_the_starting_surface": {"r²SCAN+rVV10": -3.5, "RPBE": -2.67, "rev-vdW-DF2": -3.16}, "methods_on_its_sign": "they agree", "mean_from_3_to_4_in_the_cell": {"r²SCAN+rVV10": -3.28, "RPBE": -2.41, "rev-vdW-DF2": -2.97}}, {"reaction": "Br(g) → Br(surface)", "mean_from_the_starting_surface": {"r²SCAN+rVV10": -4.67, "RPBE": -3.79, "rev-vdW-DF2": -4.4}, "methods_on_its_sign": "they agree"}, {"reaction": "HBr(g) → Br(surface) + 1/2 H₂(g)", "mean_from_the_starting_surface": {"r²SCAN+rVV10": -2.98, "RPBE": -2.19, "rev-vdW-DF2": -2.71}, "methods_on_its_sign": "they agree"}], "taking_off_an_atom": {"about": "The energy to take one atom of the surface into the gas, alone or with ligands from within 5 Å. PET-MAD-S ranked up to 12 unlike atoms that have enough within that reach, mostly with only their own and the nearest others, and DFT relaxed what the easiest of those left behind. That had no further search, so each value is an upper bound on its reaction's energy in this cell. A lone atom was taken from a modified site. Bonds and moves are net changes, since a like atom can drop into the hole. Only these products were tried.", "from_this_surface": [{"leaves_as": "Nb(g)", "its_unpaired_electrons_in_r²SCAN+rVV10": 5, "energy_eV": {"r²SCAN+rVV10": 8.04, "RPBE": 7.45, "rev-vdW-DF2": 8.56}, "methods_on_the_sign": "they agree", "bonds_cut": {"Nb–Nb": 6, "Nb–Br": 1}, "atoms_tried": 8, "largest_move_of_the_rest_Å": 0.63}, {"leaves_as": "NbBr₃(g)", "its_unpaired_electrons_in_r²SCAN+rVV10": 2, "energy_eV": {"r²SCAN+rVV10": 9.4, "RPBE": 6.94, "rev-vdW-DF2": 9.03}, "methods_on_the_sign": "they agree", "bonds_cut": {"Nb–Nb": 6, "Nb–Br": 9}, "its_ligands": "It had 1 of its 3 ligands, and took 2 from other atoms.", "atoms_tried": 10, "largest_move_of_the_rest_Å": 1.26}], "from_the_starting_surface": [{"leaves_as": "Nb(g)", "its_unpaired_electrons_in_r²SCAN+rVV10": 5, "energy_eV": {"r²SCAN+rVV10": 8.08, "RPBE": 7.62, "rev-vdW-DF2": 8.63}, "methods_on_the_sign": "they agree", "bonds_cut": {"Nb–Nb": 6}, "atoms_tried": 2, "largest_move_of_the_rest_Å": 0.13}]}, "the_modified_layer": {"about": "All in r²SCAN+rVV10, as means over each group. For the surface's own atoms, two numbers are the values before and after the modification. Bonds are judged by distance. A back bond joins two of the starting surface's atoms, other than H and terminal groups, and counts as broken once it's 25% longer or another atom has gone into it. ICOHP (more negative for a stronger covalent bond, and not a bond energy) and the bond order ICOBI come from our DFT code's own, still provisional projection, and compare only between bonds of the same elements. Bader's charges are left out where their basins are in doubt. Löwdin's depend on the projection, and show only trends.", "added_atoms": [{"atoms": "2 Br, bonded to 3 Nb", "height_over_those_Å": 2.03, "Bader_charge_e": -0.66, "Löwdin_charge_e": -0.19, "Br–Nb": {"length_Å": 2.729, "range_Å": [2.7, 2.79], "ICOHP_eV": -2.08, "ICOBI": 0.33}}, {"atoms": "1 Br, bonded to 3 Nb", "height_over_those_Å": 2.0, "Bader_charge_e": -0.67, "Löwdin_charge_e": -0.18, "Br–Nb": {"length_Å": 2.759, "range_Å": [2.67, 2.94], "ICOHP_eV": -2.0, "ICOBI": 0.31}}, {"atoms": "1 Br, bonded to 4 Nb", "height_over_those_Å": 1.95, "Bader_charge_e": -0.65, "Löwdin_charge_e": -0.17, "Br–Nb": {"length_Å": 2.841, "range_Å": [2.69, 3.0], "ICOHP_eV": -1.64, "ICOBI": 0.26}}], "lowest_and_highest_added_atom_over_the_starting_top_Å": [2.02, 2.11], "mean_distance_to_the_nearest_like_added_atom_Å": {"Br": 3.88}, "the_surface's_atoms": [{"atoms": "9 Nb, bonded to 1 Br of the added atoms", "rise_Å": 0.02, "Bader_charge_e": [-0.1, 0.11], "change_of_Löwdin_charge_e": 0.08, "back_bonds_an_atom": {"before": 6.0, "kept": 6.0}, "kept_back_bonds": {"to": "Nb", "length_Å": [2.827, 2.835], "ICOHP_eV": [-2.13, -2.06], "ICOBI": [0.602, 0.571]}}, {"atoms": "2 Nb, bonded to 2 Br of the added atoms", "rise_Å": 0.14, "Bader_charge_e": [-0.1, 0.24], "change_of_Löwdin_charge_e": 0.14, "back_bonds_an_atom": {"before": 6.0, "kept": 6.0}, "kept_back_bonds": {"to": "Nb", "length_Å": [2.827, 2.88], "ICOHP_eV": [-2.13, -1.89], "ICOBI": [0.602, 0.54]}}], "broken_back_bonds_in_the_cell": 0}, "levels_eV": {"work_function_before_and_after": {"r²SCAN+rVV10": [4.69, 4.17], "RPBE": [4.38, 3.96], "rev-vdW-DF2": [4.72, 4.29]}, "its_change": {"r²SCAN+rVV10": -0.52, "RPBE": -0.42, "rev-vdW-DF2": -0.43}}, "other_structures": {"others_that_r²SCAN+rVV10_relaxed_to_within_0.01_to_0.2_eV_a_cell": 5, "some_with_other_sites_or_bonds (which needn't be the next lowest)": [{"r²SCAN+rVV10_energy_above_this_one_eV_a_cell": 0.08, "added_atoms": "4 Br bonded to 4 Nb. Broken bonds of the surface's own: 0."}]}, "structure": {"about": "Relaxed in r²SCAN+rVV10, in Cartesian Å, and without its 36 deepest atoms.", "cell": [[10.925, 0.0, 0.0], [-3.973, 8.427, 0.0], [0.0, 0.0, 29.0]], "added": ["Br 7.18 7.69 13.33", "Br 0.78 6.39 13.32", "Br 6.04 2.59 13.24", "Br 0.48 2.83 13.24"], "others": ["Nb -0.54 4.91 11.36", "Nb 1.52 0.73 11.36", "Nb 5.39 7.67 11.30", "Nb 2.57 6.37 11.29", "Nb 7.57 3.52 11.25", "Nb 4.35 2.10 11.24", "Nb 6.98 0.67 11.24", "Nb 2.11 3.54 11.22", "Nb -2.90 6.23 11.22", "Nb 9.81 2.09 11.21", "Nb 4.95 4.94 11.21", "Nb -0.09 7.83 11.20", "Nb -3.97 8.41 9.05", "Nb 0.99 5.64 9.05", "Nb 0.49 2.82 9.03", "Nb 5.96 2.80 8.99", "Nb 5.45 0.01 8.99", "Nb 6.47 5.60 8.99", "Nb -1.49 7.03 8.98", "Nb 3.50 4.25 8.94", "Nb 8.42 1.37 8.94", "Nb -1.95 4.20 8.93", "Nb 2.94 1.42 8.93", "Nb 3.98 7.02 8.93"]}, "run_times": ["r²SCAN+rVV10 relaxation of the starting surface in our DFT code, with other functionals' single points (60 atoms): 4,044 s on 16 vCPUs (Intel Xeon).", "r²SCAN+rVV10 relaxations of a gas in our DFT code, with other functionals' single points, 6 runs (1 to 4 atoms): 29 to 966 s each on 8 vCPUs (AMD EPYC).", "relaxations with the treatment undone, on the learned potential PET-MAD-S (1.6): 20 s on 32 vCPUs (Intel Xeon 6975P-C).", "r²SCAN+rVV10 relaxations of the surfaces that products leave behind, in our DFT code, with other functionals' single points, 2 runs (59 to 63 atoms): 915 to 4,033 s each on 32 vCPUs (AMD EPYC, Intel Xeon 6975P-C).", "basin hopping on the learned potentials PET-MAD-XS and PET-MAD-S (1.6), 2 runs (64 atoms): 513 to 605 s each on 16 vCPUs (AMD EPYC, Intel Xeon).", "r²SCAN+rVV10 relaxations of a coverage's candidates in our DFT code, with other functionals' single points, 2 runs (64 atoms): 2,066 to 2,481 s each on 32 vCPUs (AMD EPYC, Intel Xeon 6975P-C).", "relaxations with a learned potential, and not DFT, 2 runs (64 atoms): 1 to 2 s each on one shared H100."]}